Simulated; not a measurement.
{"formula": "CsGd2CuSe3S", "space_group": "Cmcm", "property": "altermagnetism and spin splitting", "method": {"name": "r²SCAN+rVV10", "program": "dft", "known_error": "Its classing of a given order agreed with a second analysis for all 137 antiferromagnets in our tests, so it is as sure as the calculated order and structure."}, "notes": ["The remaining notes are on the crystal's structure and ground state.", "The gap in r²SCAN+rVV10 is typically 20 to 30% too narrow, by our tests.", "r²SCAN+rVV10 can choose the wrong magnetic order, or give one to a crystal that really has none."], "values": {"is_altermagnet": false, "largest_spin_moment_within_a_sphere_μB": 6.96, "best_other_order_less_best_altermagnet_meV_per_magnetic_atom": -3.5}, "structure": {"cell": {"a": 4.115, "b": 14.482, "c": 14.273}, "sites": [["Cs", "4c", 0, 0.0982, 0.25], ["Gd", "8f", 0, 0.3655, 0.0654], ["Cu", "4c", 0, 0.8352, 0.25], ["Se", "4a", 0, 0, 0], ["Se", "8f", 0, 0.2622, 0.6096], ["S", "4c", 0, 0.414, 0.25]], "relaxed_in": "r²SCAN+rVV10", "starting_structure": "a calculated one from the Open Quantum Materials Database"}, "ground_state": {"method": "r²SCAN+rVV10", "program": "dft", "energy_above_hull_meV_per_atom": 0, "magnetic_order": "antiferromagnetic"}, "notes_on_the_results": {"notes": ["In the calculated order, spins are parallel out to 4.11 Å, and opposed in all of the Gd–Gd pairs at 4.32 Å and in all at 4.35 Å. The real crystal's pattern can be another.", "It isn't an altermagnet, since an inversion takes one spin's atoms to the other's, which makes the two spins' bands the same at every k-point. Of the orders that were searched, the best altermagnet lies 3.5 meV per Gd higher. That compares the best order of each sort on the structure and k-points of the search's rougher runs, and so leaves out what each gains by relaxing."]}}